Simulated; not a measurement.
{"series": "Knocking atoms off bare Cu(111), then modified (added Br: 4 in the cell, or 6.1 per nm²), along the normal", "what_changes": "the kicked atoms", "about": "These values are gathered from the members' own records, and the series may have further members that aren't given here. A pair of members is compared in the methods that have both. The methods disagree on it if two put it in opposite orders, each by more than any stated margin, and it's otherwise too close to tell if one is within that margin. Signs are counted likewise. A percentage is null where the mean size is within the margin. Agreement between methods doesn't show that they're right.", "quantities": [{"quantity": "the least kick that takes it off, in eV", "methods_and_checks": ["Molecular dynamics in r²SCAN in VASP, on few k-points, with each threshold found to within 3%. Where surfaces are compared, each has one site, chosen for its few bonds to the host, and beside a foreign atom if any is. It needn't be the easiest site. A group's atoms all get the same velocity, and the threshold for a recoil of just one of them could be quite different. A sample was searched again in other functionals. Three thresholds in r²SCAN were checked against electron-beam damage. A threshold's largest part is the energy to free an atom, which was checked by 24 elements' cohesive energies, without zero-point or spin–orbit terms. In r²SCAN those are a mean of 0.36 eV (6%) off, and the differences between elements 0.51 eV (25%), of which 94% have the right sign. The three thresholds meet the marks that were set beforehand, but those differences miss theirs, of 20%, so a comparison between elemental solids is rough."], "members": [{"member": "Br from atom 33, with 3 bonds to Cu", "r²SCAN": 3.46}, {"member": "CuBr from atom 30, with 11 bonds to Cu", "r²SCAN": 6.07}]}, {"quantity": "the frozen removal energy, in eV", "methods_and_checks": ["In VASP, on few k-points. The energy to take the kicked atoms far away with every atom frozen, theirs and the slab's, as single points on the r²SCAN structure. The slab and the free atoms are each neutral, and each the lowest that a few starting spins led to. The other methods start from r²SCAN's electronic states, and only rVV10 has long-range dispersion. Nothing relaxes, so it's more than a desorption energy. It can't be measured."], "members": [{"member": "Br from atom 33, with 3 bonds to Cu", "r²SCAN": 3.25, "r²SCAN+rVV10": 3.48, "PBEsol": 3.39, "RPBE": 2.53}, {"member": "CuBr from atom 30, with 11 bonds to Cu", "r²SCAN": 4.74, "r²SCAN+rVV10": 5.24, "PBEsol": 4.97, "RPBE": 3.04}], "agreement": {"margin": 0.1, "all methods": {"on_each_member's_sign": {"agree": 2, "disagree": 0}, "on_each_pair's_order": {"agree": 1, "disagree": 0}}, "r²SCAN+rVV10 against r²SCAN": {"on_each_member's_sign": {"agree": 2, "disagree": 0}, "on_each_pair's_order": {"agree": 1, "disagree": 0}, "mean_difference": 0.365, "mean_absolute_difference_as_percent_of_the_mean_size": 9.1, "mean_absolute_difference_in_changes_between_members_as_percent_of_their_mean_size": 18.1}, "PBEsol against r²SCAN": {"on_each_member's_sign": {"agree": 2, "disagree": 0}, "on_each_pair's_order": {"agree": 1, "disagree": 0}, "mean_difference": 0.185, "mean_absolute_difference_as_percent_of_the_mean_size": 4.6, "mean_absolute_difference_in_changes_between_members_as_percent_of_their_mean_size": 6.0}, "RPBE against r²SCAN": {"on_each_member's_sign": {"agree": 2, "disagree": 0}, "on_each_pair's_order": {"agree": 1, "disagree": 0}, "mean_difference": -1.21, "mean_absolute_difference_as_percent_of_the_mean_size": 30.3, "mean_absolute_difference_in_changes_between_members_as_percent_of_their_mean_size": 65.8}}}]}